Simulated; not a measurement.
{"formula": "YPd2Sb", "space_group": "Fm-3m", "property": "vacancy", "of": {"defect": "Y vacancy", "charge": 0}, "method": {"name": "r²SCAN supercell, relaxed in a fixed cell", "program": "dft", "known_error": "In 25 pure metals the vacancy's energy was 0.3 eV from the measured one on average and up to 1.1 eV off; no alloy or metallic compound was checked, and of magnetic compounds only two oxides, whose O vacancies were 0.3 and 0.9 eV too high."}, "notes": ["The values leave out spin–orbit coupling."], "caution": "Some of these results are doubtful; see the notes after them.", "structure": {"cell": {"a": 6.773}, "sites": [["Y", "4a", 0, 0, 0], ["Pd", "8c", 0.25, 0.25, 0.25], ["Sb", "4b", 0.5, 0.5, 0.5]], "relaxed_in": "r²SCAN", "starting_structure": "a calculated one from the Materials Cloud three-dimensional crystals database, as copied in the data set Massive Atomic Diversity"}, "values": {"formation_energy_with_its_atom_put_in_its_element_eV": null, "element_as": null, "change_of_net_moment_muB": null}, "ground_state": {"method": "r²SCAN", "program": "dft", "energy_above_hull_meV_per_atom": 120, "magnetic_order": "none"}, "notes_on_the_results": {"notes": ["Another defect let the crystal relax to a form that is 12 meV per atom lower, so the crystal is unstable at 0 K.", "Its energy isn't settled. One Pd lies 7.4 Å away, about as far as the supercell reaches, yet its bond to one Pd, which is 7.4 Å from the defect, goes from 3.39 to 3.70 Å. So the distortion may be that of the defect and its copies together, and a lone one's may differ. In a supercell of 48 atoms that repeats every 9.6 Å, the calculation gave 1.98 eV for the vacancy, against hcp Y (space group P6_3/mmc, ferromagnetic in r²SCAN, unlike the real metal; the moments lower that metal by about 40 meV per Y atom). The vacancy is set against the supercell relaxed without it, which lies 0.09 eV under the undistorted crystal. A lone vacancy's energy in this crystal may be very different, so nothing here counts as a value. A learned potential (PET-OMat) finds the crystal itself ready to distort, as DFT does, so DFT started from the undistorted crystal. Other minima weren't looked for, and one may be lower."]}, "run_times": {"this_property": ["The learned potential PET-OMat, relaxations of a supercell with a vacancy (47 atoms, 1 defect position): 36 s on 16 vCPUs (AMD EPYC).", "r²SCAN relaxation in a fixed cell, 2 runs (18 k-points): 51 s (48 atoms, 7 steps) and 52 s (47 atoms, 10 steps) on 16 vCPUs (Intel Xeon).", "r²SCAN single point, 4 runs: from 26 s (47 atoms, 18 k-points, spin-polarised) to 2.2 min (48 atoms, 144 k-points) on 16 vCPUs (Intel Xeon), summing to 4.8 min.", "r²SCAN single point, 2 runs (4 atoms): 4 s (6×6×6 k-mesh) and 7 s (12×12×12 k-mesh) on 4 vCPUs (Intel Xeon).", "Together these used 1.9 vCPU-hours.", "Its runs, timed or not, include those on the perfect crystal, but not any shared ones behind its element's energy."]}}